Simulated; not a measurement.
{"formula": "Ba4Au3Ge20", "space_group": "Pm-3n", "property": "the elastic constants, and the bulk, shear and Young's moduli, in a hybrid", "method": {"name": "small strains in a hybrid, starting from the crystal as relaxed in r²SCANh", "program": "dft", "run_in": "r²SCANh", "as_run": ["The DFT code strained the relaxed crystal in r²SCANh. Its stresses are corrected for a coarse k-mesh by runs of r²SCAN. r²SCAN has next to no gap there, so that correction is rough. With unscreened exchange a metal's shear constants may be further off. In our tests of HSE06 on six metals, a third fewer k-points along each axis of the coarse mesh moved the bulk modulus by up to 1% and the shear modulus by up to 17%."], "by_quantity": ["elastic constant C₁₁, elastic constant C₁₂, elastic constant C₁₃, elastic constant C₃₃, elastic constant C₄₄, elastic constant C₆₆, isotropic Poisson's ratio, isotropic shear modulus, isotropic Young's modulus: r²SCANh; perhaps far from converged in the k-mesh"], "in_general": "The crystal is strained slightly along each independent direction, in the hybrid that relaxed it and its own magnetic order. Each cell's atoms are relaxed on a coarse k-mesh, and r²SCAN's change of stress on a fine one corrects for that, except in a magnetic or correlated insulator, or where a strain nearly closes r²SCAN's gap. The moduli are Hill's means at 0 K. The DFT code relaxes the crystal and each strained cell's atoms, and gives the stresses. Our own scripts combine them and fit the constants.", "caveats": ["A hybrid's shear constants of a metal may be far from converged on this k-mesh, and any instability may be the mesh's. In one test in PBE0, C₁₁ − C₁₂ ran from −29 to +86 GPa over five meshes.", "Those differ slightly, which adds to the error of any difference between the runs, and can by itself fail a check."]}, "caution": "Some of these results are doubtful; see the notes after them.", "values": {"bulk_modulus_in_GPa": 68, "shear_modulus_in_GPa": 31, "Young's_modulus_in_GPa": 80}, "structure": {"cell": {"a": 10.814}, "sites": [["Ba", "2a", 0, 0, 0], ["Ba", "6c", 0.25, 0, 0.5], ["Au", "6d", 0.25, 0.5, 0], ["Ge", "16i", 0.1836, 0.1836, 0.1836], ["Ge", "24k", 0, 0.1171, 0.308]], "relaxed_in": "r²SCANh", "starting_structure": "a calculated one from the Materials Project"}, "notes_on_the_results": {"notes": ["The DFT code strained the relaxed crystal in r²SCANh. Its stresses are corrected for a coarse k-mesh by runs of r²SCAN. r²SCAN has next to no gap there, so that correction is rough. With unscreened exchange a metal's shear constants may be further off. In our tests of HSE06 on six metals, a third fewer k-points along each axis of the coarse mesh moved the bulk modulus by up to 1% and the shear modulus by up to 17%.", "Elastic constants in GPa (atoms relaxed under strains of about 2%): C₁₁ = 102, C₁₂ = 51.6, C₄₄ = 35.1.", "A polycrystal, by Hill's mean: bulk modulus 68.3 GPa, shear modulus 30.7 GPa, Young's modulus 80.1 GPa, Poisson's ratio 0.30.", "A strain moves atoms by up to 0.09 Å, so a constant may depend on the strain's size.", "Held at r²SCANh's lattice and not its own, and with its atoms relaxed, r²SCAN gives a bulk modulus of 68.1 GPa and a shear modulus of 30.7 GPa."]}, "run_times": {"this_calculation": ["r²SCAN relaxation in a fixed cell for the elastic constants, 3 runs (54 atoms, 6×6×6 k-mesh): from 3.8 min (3 steps) to 60 min (8 steps) on 16 vCPUs, summing to 96 min.", "r²SCANh relaxation in a fixed cell for the elastic constants, 2 runs (54 atoms, 4 k-points): 21 min (6 steps) and 22 min (7 steps) on 32 vCPUs (AMD EPYC).", "r²SCAN single point for the elastic constants, 2 runs (54 atoms, 4 k-points): 25 s each on 4 vCPUs (AMD EPYC).", "r²SCAN single point for the elastic constants, 2 runs (54 atoms, 6×6×6 k-mesh): 6.9 to 17 min each on 16 vCPUs (Intel Xeon).", "Together these used 55 vCPU-hours."]}}